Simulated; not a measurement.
{"material": "amorphous W₆₃Ti₁₉Al₁₈", "nominal_atomic_percent": {"Al": 18.0, "Ti": 19.0, "W": 63.0}, "how_its_cells_were_made": "The learned potential PET-MAD-S 1.6 cooled 6 melts of about 100 atoms (starting temperature 3000 to 3300 K) at 33 to 310 K/ps, with its pressure corrected to DFT's, to 45% of their starting temperature, and then to 300 K in a few ps. VASP, in r²SCAN at one k-point, without spin, then relaxed each glass's atoms and volume at 0 K. So fast a quench leaves more disorder than a real glass has, and the composition may really crystallise or unmix.", "cell": "Number 5 of 6. One cell's values scatter about the glass's.", "atoms_in_the_cell": {"Al": 18, "Ti": 19, "W": 63}, "structure": {"method": "A learned potential's quench, relaxed in r²SCAN by VASP.", "cubic_cell_side_angstrom": 11.746, "positions_angstrom": {"Al": [[3.5, 4.16, 0.4], [3.07, 4.82, 5.37], [0.11, 0.38, 0.13], [4.11, 3.51, 3.29], [0.14, 10.65, 9.49], [11.58, 7.23, 0.25], [8.94, 6.25, 9.53], [4.07, 8.04, 2.22], [11.51, 9.35, 7.4], [6.13, 2.01, 6.66], [7.33, 10.08, 0.61], [6.43, 7.13, 8.76], [6.67, 3.35, 2.45], [11.33, 3.01, 11.36], [5.55, 9.02, 4.33], [8.91, 2.63, 0.8], [2.4, 5.82, 8.6], [3.87, 7.73, 9.36]], "Ti": [[4.27, 9.41, 7.0], [5.91, 1.4, 3.99], [10.39, 11.73, 4.18], [7.03, 9.25, 6.68], [0.81, 4.52, 6.87], [10.49, 8.34, 9.77], [1.42, 3.23, 3.88], [5.67, 4.19, 5.35], [8.23, 7.88, 4.42], [10.3, 4.07, 2.94], [2.86, 10.43, 9.5], [1.16, 8.01, 2.49], [10.67, 2.67, 5.55], [6.78, 4.46, 8.1], [0.66, 10.97, 2.37], [7.8, 5.55, 3.16], [11.07, 0.33, 7.07], [4.58, 6.36, 6.96], [4.61, 1.84, 1.36]], "W": [[9.59, 9.84, 5.62], [5.37, 5.53, 1.5], [0.73, 4.9, 1.25], [3.61, 9.29, 11.71], [9.53, 0.06, 1.54], [6.96, 0.86, 1.45], [0.94, 9.54, 0.09], [3.03, 0.86, 3.13], [1.63, 2.08, 7.11], [7.84, 0.42, 10.59], [2.81, 5.68, 2.68], [9.11, 7.81, 7.29], [9.59, 4.59, 7.6], [4.01, 3.6, 7.78], [7.96, 8.96, 9.85], [9.81, 5.58, 5.21], [7.35, 6.13, 6.17], [0.66, 5.65, 4.19], [10.1, 9.32, 2.67], [11.41, 6.66, 7.62], [5.53, 9.72, 9.55], [5.1, 10.76, 2.23], [10.24, 0.95, 9.94], [2.09, 11.2, 7.02], [7.7, 10.69, 3.55], [5.18, 11.35, 5.58], [3.75, 2.03, 10.44], [3.67, 1.96, 5.52], [9.83, 5.21, 0.26], [8.65, 1.94, 7.89], [3.06, 10.15, 4.05], [4.73, 5.13, 10.0], [11.18, 7.74, 5.09], [2.76, 11.63, 0.55], [1.82, 2.29, 0.89], [8.68, 1.8, 3.37], [10.03, 10.16, 11.46], [2.89, 7.57, 4.68], [8.17, 0.38, 5.81], [6.85, 7.97, 2.13], [6.17, 2.19, 9.25], [6.69, 11.5, 8.1], [11.32, 2.89, 8.55], [8.8, 7.76, 0.44], [1.08, 0.76, 4.78], [8.91, 3.52, 10.05], [6.29, 3.21, 11.51], [7.17, 5.7, 11.33], [0.63, 9.94, 4.93], [5.28, 6.42, 4.17], [4.18, 0.65, 8.08], [2.0, 8.0, 7.08], [8.15, 3.39, 5.38], [5.28, 0.02, 11.11], [10.27, 6.67, 2.62], [9.29, 10.65, 8.4], [5.62, 7.71, 11.52], [11.45, 1.78, 2.49], [2.63, 6.64, 11.63], [1.3, 8.09, 9.68], [11.6, 5.41, 9.94], [1.86, 3.79, 10.04], [1.35, 1.18, 9.72]]}}, "density": {"method": "The volume that VASP's r²SCAN gave after the learned potential's quench.", "known_error": "Against 31 measured amorphous metals it was 3% high on average, and its root-mean-square error in a change was 9%.", "g_per_cm3": 13.3}, "resistivity": {"method": "Calculated by the Kubo–Greenwood formula, in r²SCAN without spin, by our plane-wave PAW DFT code, at 500 eV on a shifted 3×3×3 mesh. The formula's delta function is broadened to a half-width of 0.1 eV at 1/e of its height. The conductivity is averaged over the axes. The structure is VASP's relaxed one, with no thermal motion, so the temperature enters only by the Fermi function. Spin–orbit coupling, localisation beyond the cell, and a real sample's impurities, voids and surfaces are left out.", "known_error": "It narrowly missed our bar on 93 measured amorphous metals with under 40% of Mn, Fe and Co. It was about 10% low on average, and the root-mean-square error of the logarithm was 26% (32% among films), against 53% for one constant. By a split made afterwards, the 71 that are based on transition metals give 21% against 28%, with 83% of clearly different pairs in the right order, where our bar is 85%. All ten that measure over 300 µΩ cm came out at 0.4 to 0.7 of that. Only one of the 93 held nitrogen, and none was a boride or phosphide of an early transition metal.", "cautions": ["Some of these results are doubtful; see the notes after them."], "at_300_k_microohm_cm": 185.0, "at_other_broadenings_microohm_cm": {"0.05 eV": 206.0, "0.2 eV": 170.0, "0.4 eV": 159.0}, "notes_on_the_results": {"cautions": ["In this cell, Bragg reflections are stronger than in most of our glasses, and such partial order can lower the resistivity.", "In this cell, the program found no broadening at which the conductivity is level at 300 K.", "Among the checked alloys that were calculated at 100 to 200 µΩ cm, one constant did as well as this method (22%), so a small difference from another such alloy may not be real."]}}, "density_of_states": {"method": "Our sums over the same levels, in r²SCAN without spin, by our plane-wave PAW DFT code, each broadened by exp(−x²/s²) with s = 0.15 eV, and counting both spins.", "known_error": "It wasn't checked against measurements. A measured Sommerfeld coefficient is larger than the bare one, by the electrons' coupling to vibrations and spins.", "at_the_fermi_level_per_ev_and_atom": 0.63}, "run_times": ["r²SCAN ground state and Kubo–Greenwood sums in our DFT code (100 atoms): 238 s on 16 vCPUs (AMD EPYC)."]}